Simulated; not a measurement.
{"formula": "Ba2InTiTe5", "space_group": "Cmc2_1", "property": "Bader charges", "method": {"name": "r²SCAN+rVV10, with Bader's analysis of the density", "program": "our DFT code", "known_error": "In our tests on over 100 crystals, our DFT code's and VASP's mean charges of an element differed by 0.01 e in the median, and by about 0.3 e at most, in perchlorates, where our DFT code's match a calculation with all the electrons."}, "notes": ["Sites are numbered by element in the order of the structure's list, and are given only where an element's atoms differ by 0.05 e or more.", "A Bader charge is not an oxidation state: in a salt it's usually smaller, and in an alloy it also counts how the atoms share the space.", "Our own script averages the atoms' charges, and gives any maximum of the density on a bond between two like atoms of a non-metal or metalloid to those atoms.", "The values leave out spin–orbit coupling.", "The remaining notes are on the crystal's structure and ground state.", "Without a U, the gap in r²SCAN+rVV10 of a compound with moments on an open d shell can be several times too narrow.", "r²SCAN+rVV10 can choose the wrong magnetic order, or give one to a crystal that really has none."], "caution": "The crystal's structure or ground state is in some doubt; see the notes after the results.", "values": {"mean_charges_e": {"Ba": 1.41, "In": 0.79, "Ti": 1.46, "Te": -1.01}, "charges_of_unlike_sites_e": {"Te1": -0.72, "Te2": -1.14, "Te3": -1.08, "Te4": -1.17, "Te5": -0.96}, "mean_basin_volumes_Å3": {"Ba": 28.4, "In": 22.9, "Ti": 13.2, "Te": 43.6}}, "structure": {"cell": {"a": 4.477, "b": 19.863, "c": 13.981}, "sites": [["Ba", "4a", 0, 0.1221, 0], ["Ba", "4a", 0, 0.1357, 0.3817], ["In", "4a", 0, 0.443, 0.253], ["Ti", "4a", 0, 0.2125, 0.6702], ["Te", "4a", 0, 0.0557, 0.6341], ["Te", "4a", 0, 0.2921, 0.0429], ["Te", "4a", 0, 0.3059, 0.3126], ["Te", "4a", 0, 0.3494, 0.6875], ["Te", "4a", 0, 0.4949, 0.9262]], "relaxed_in": "r²SCAN+rVV10", "starting_structure": "a calculated one from the Alexandria database"}, "ground_state": {"method": "r²SCAN+rVV10", "program": "our DFT code", "energy_above_hull_meV_per_atom": 38, "magnetic_order": "antiferromagnetic", "kind_of_order_is_decided_in_this_method": false}, "notes_on_the_results": {"notes": ["The remaining notes are on the crystal's structure and ground state.", "The magnetic order is undecided, since the lowest states are too close to rank with confidence."]}, "run_times": {"this_property": ["Our DFT code, r²SCAN+rVV10 single point with Bader charges (36 atoms, 40 k-points, spin-polarised): 5.8 min on 16 vCPUs (AMD EPYC)."]}}